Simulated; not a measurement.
{"formula": "Mn3Te2Se2", "space_group": "C2/m", "property": "plasma frequency and Fermi velocity", "method": {"name": "r²SCAN", "program": "The DFT code and BoltzTraP2 26.3.1", "known_error": "In our tests on 28 metals, its plasma frequencies missed the measured ones by 13% in the median and were mostly too high, most of all in the magnets Fe and FeSn, at 1.7 and 2.6 times the measured."}, "notes": ["BoltzTraP2 interpolated the bands from 1385 irreducible k-points. The sums over the Fermi surface are at 300 K, without spin–orbit coupling. The plasma frequency is Drude's, unscreened. All electrons are taken to have one mean free path λ, which isn't calculated. Correlations that make electrons heavier are left out.", "These are the figures of the magnetic order that is given, and can change much with that order.", "The remaining notes are on the crystal's structure and ground state.", "Without a U, r²SCAN can turn an insulating sulfide or selenide with moments into a metal, as r²SCAN did GaV₄S₈ in our tests, though most such metals had no gap in HSE06 either.", "r²SCAN can give a metal moments that are too large, or that the real one lacks, and can choose the wrong order.", "r²SCAN's large moments on Mn made several metals' volumes over 5% too large in our tests."], "caution": "The crystal's structure or ground state is in some doubt; see the notes after the results.", "values": {"plasma_frequency_eV": 1.96, "rms_fermi_velocity_1e5_m_per_s": 2.72, "resistivity_times_mean_free_path_1e-16_ohm_m2": 40.9, "lowest_plasma_frequency_eV": 1.37, "highest_plasma_frequency_eV": 2.26, "resistivity_times_mean_free_path_along_best_axis_1e-16_ohm_m2": 30.5, "resistivity_times_mean_free_path_along_worst_axis_1e-16_ohm_m2": 63.6}, "structure": {"cell": {"a": 14.107, "b": 3.979, "c": 6.631, "beta": 118.61}, "sites": [["Mn", "2a", 0, 0, 0], ["Mn", "4i", 0.2671, 0, 0.2115], ["Te", "4i", 0.3642, 0, 0.6962], ["Se", "4i", 0.119, 0, 0.8006]], "relaxed_in": "r²SCAN", "starting_structure": "a calculated one from the Alexandria database"}, "ground_state": {"method": "r²SCAN", "program": "dft", "energy_above_hull_meV_per_atom": 68, "magnetic_order": "antiferromagnetic"}, "notes_on_the_results": {"notes": ["The plasma frequency is 2.26 eV along b, 2.12 at 17° from the normal to the bc plane and 1.37 at 17° from c, with a root mean square of 1.96. On their own k-mesh, these sums have 0.46 states per eV and atom at the Fermi level.", "The resistivity times λ is 30.5 × 10⁻¹⁶ Ω m² along b, 40.3 at 9° from the normal to the bc plane and 63.6 at 9° from c, with a harmonic mean of 40.9.", "The remaining notes are on the crystal's structure and ground state.", "Against the structure on which the magnetic orders were first compared, the lowest one's relaxation strains the crystal by up to 3.5% and shifts atoms by up to 0.12 Å."]}, "run_times": {"this_property": ["r²SCAN single point with band energies, 9 runs (14 atoms, 288 k-points, spin-polarised): from 50 s (bands at 74 k-points) to 2.4 min (bands at 320 k-points) on 16 vCPUs (Intel Xeon), summing to 13 min.", "BoltzTraP2, band interpolation and Boltzmann transport, 4 runs (14 atoms, 14 bands): from 5 s (74 irreducible k-points) to 11 s (1,385 irreducible k-points) on 4 vCPUs (Intel Xeon), summing to 27 s.", "Together these used 3.6 vCPU-hours."]}}